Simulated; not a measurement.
{"formula": "ZnV2O4", "space_group": "I4_1/a", "property": "Bader charges", "method": {"name": "r²SCAN+U (U = 1 eV on V), with Bader's analysis of the density", "program": "our DFT code", "known_error": "In our tests on over 100 crystals, our DFT code's and VASP's mean charges of an element differed by 0.01 e in the median, and by about 0.3 e at most, in perchlorates, where our DFT code's match a calculation with all the electrons."}, "notes": ["A Bader charge is not an oxidation state: in a salt it's usually smaller, and in an alloy it also counts how the atoms share the space.", "Our own script averages the atoms' charges, and gives any maximum of the density on a bond between two like atoms of a non-metal or metalloid to those atoms.", "The remaining notes are on the crystal's structure and ground state.", "In our tests on oxides, the gap in r²SCAN with a U missed measured ones by 0.5 eV on average, and was about as often too wide as too narrow.", "r²SCAN+U can choose the wrong magnetic order, or give one to a crystal that really has none.", "With a U, an order of the d orbitals can distort a crystal far more than it really does."], "structure": {"origin_choice": 2, "cell": {"a": 5.976, "c": 8.332}, "sites": [["Zn", "4a", 0, 0.25, 0.125], ["V", "8d", 0, 0, 0.5], ["O", "16f", 0.0077, 0.0194, 0.7397]], "relaxed_in": "r²SCAN+U (U = 1 eV on V)", "starting_structure": "a measured one from the Crystallography Open Database"}, "values": {"mean_charges_e": {"Zn": 1.34, "V": 1.93, "O": -1.3}, "mean_basin_volumes_Å3": {"Zn": 10.7, "V": 7.8, "O": 12.0}}, "ground_state": {"method": "r²SCAN+U", "program": "our DFT code", "energy_above_hull_meV_per_atom": 0, "magnetic_order": "antiferromagnetic"}, "notes_on_the_results": {"notes": ["The remaining notes are on the crystal's structure and ground state.", "The crystal's relaxation began in space group Fd-3m with 14 atoms in the primitive cell, and didn't keep that symmetry."]}, "run_times": {"this_property": ["Our DFT code, r²SCAN+U single point with Bader charges (28 atoms, 150 k-points, spin-polarised): 90 s on 16 vCPUs (Intel Xeon)."]}}